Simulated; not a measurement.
{"formula": "KTeO2F", "space_group": "P2_1/c", "property": "electric field gradients and quadrupole couplings", "method": {"name": "r²SCAN", "program": "dft", "known_error": "In our tests on 74 crystals, 83 quadrupole couplings of various elements lay typically 10% from the measured ones, and within 25% four times in five, though small ones can be far off."}, "notes": ["The gradients are for atoms at rest. Vzz is the tensor's principal value of largest size. A coupling is the size of eQVzz/h, for the isotope's tabulated quadrupole moment Q (Stone, IAEA, INDC(NDS)-0833, 2021). A site's number counts its element's sites in the structure's order.", "Spin–orbit coupling is left out, which can move the gradients at and beside Te. In our tests it moved some heavy elements' by next to nothing, and Bi's in Bi₂Se₃ by over half.", "The remaining notes are on the crystal's structure and ground state.", "The gap in r²SCAN is typically 20 to 30% too narrow, by our tests."], "caution": "Some of these results are doubtful; see the notes after them.", "structure": {"cell": {"a": 6.195, "b": 15.024, "c": 12.97, "beta": 114.47}, "sites": [["K", "4e", 0.1599, 0.1844, 0.3687], ["K", "4e", 0.2041, 0.6833, 0.4849], ["K", "4e", 0.3375, 0.0721, 0.1003], ["Te", "4e", 0.0802, 0.0533, 0.7811], ["Te", "4e", 0.319, 0.539, 0.0915], ["Te", "4e", 0.4371, 0.1846, 0.6995], ["O", "4e", 0.1557, 0.523, 0.3997], ["O", "4e", 0.1843, 0.2454, 0.1801], ["O", "4e", 0.1815, 0.548, 0.198], ["O", "4e", 0.2728, 0.098, 0.5838], ["O", "4e", 0.3658, 0.0328, 0.3154], ["O", "4e", 0.39, 0.106, 0.821], ["F", "4e", 0.0292, 0.1494, 0.8887], ["F", "4e", 0.3397, 0.6777, 0.1124], ["F", "4e", 0.4677, 0.2429, 0.0671]], "relaxed_in": "r²SCAN", "starting_structure": "a calculated one from the Materials Project"}, "values": {"sites": {"K1": {"Vzz_1e21_V_per_m2": 1.82, "asymmetry": 0.19, "Vzz_axis": "at 70° to its shortest bond (to F)", "isotope": "39K", "quadrupole_coupling_size_MHz": 2.65, "highest_NQR_line_MHz": 1.33}, "K2": {"Vzz_1e21_V_per_m2": -1.11, "asymmetry": 0.88, "Vzz_axis": "at 68° to its shortest bond (to F)", "isotope": "39K", "quadrupole_coupling_size_MHz": 1.62, "highest_NQR_line_MHz": 0.909}, "K3": {"Vzz_1e21_V_per_m2": -1.92, "asymmetry": 0.77, "Vzz_axis": "at 28° to its shortest bond (to O)", "isotope": "39K", "quadrupole_coupling_size_MHz": 2.8, "highest_NQR_line_MHz": 1.53}, "Te1": {"Vzz_1e21_V_per_m2": -61.8, "asymmetry": 0.56}, "Te2": {"Vzz_1e21_V_per_m2": -57.8, "asymmetry": 0.67}, "Te3": {"Vzz_1e21_V_per_m2": -61.6, "asymmetry": 0.53}, "O1": {"Vzz_1e21_V_per_m2": 12.4, "asymmetry": 0.2, "isotope": "17O", "quadrupole_coupling_size_MHz": 7.7, "highest_NQR_line_MHz": 2.29}, "O2": {"Vzz_1e21_V_per_m2": 12.2, "asymmetry": 0.14, "isotope": "17O", "quadrupole_coupling_size_MHz": 7.56, "highest_NQR_line_MHz": 2.26}, "O3": {"Vzz_1e21_V_per_m2": 12.0, "asymmetry": 0.36, "isotope": "17O", "quadrupole_coupling_size_MHz": 7.43, "highest_NQR_line_MHz": 2.18}, "O4": {"Vzz_1e21_V_per_m2": 11.4, "asymmetry": 0.49, "isotope": "17O", "quadrupole_coupling_size_MHz": 7.08, "highest_NQR_line_MHz": 2.04}, "O5": {"Vzz_1e21_V_per_m2": 12.3, "asymmetry": 0.17, "isotope": "17O", "quadrupole_coupling_size_MHz": 7.6, "highest_NQR_line_MHz": 2.27}, "O6": {"Vzz_1e21_V_per_m2": 10.2, "asymmetry": 0.81, "isotope": "17O", "quadrupole_coupling_size_MHz": 6.3, "highest_NQR_line_MHz": 1.72}, "F1": {"Vzz_1e21_V_per_m2": 8.73, "asymmetry": 0.06}, "F2": {"Vzz_1e21_V_per_m2": 9.33, "asymmetry": 0.11}, "F3": {"Vzz_1e21_V_per_m2": 8.43, "asymmetry": 0.19}}}, "ground_state": {"method": "r²SCAN", "program": "dft", "energy_above_hull_meV_per_atom": 0, "magnetic_order": "none"}, "notes_on_the_results": {"notes": ["Where the asymmetry is near 1, Vzz's sign and axis say little."]}, "run_times": {"this_property": ["r²SCAN single point with electric field gradients (60 atoms, 40 k-points): 48 s on 16 vCPUs (AMD EPYC)."]}}